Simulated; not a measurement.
{"series": "Capture at the levels of Zn_Si in orthorhombic Si₂N₂O", "what_changes": "the charge", "about": "These values are gathered from the members' own records, and the series may have further members that aren't given here. A pair of members is compared in the methods that have both. The methods disagree on it if two put it in opposite orders, each by more than any stated margin, and it's otherwise too close to tell if one is within that margin. Signs are counted likewise. A percentage is null where the mean size is within the margin. Agreement between methods doesn't show that they're right.", "quantities": [{"quantity": "the level above the valence band, in eV", "methods_and_checks": ["DFT, in supercells of 120 to 224 sites, with the screened hybrid HSE06, r²SCAN with 1/ε∞ of exact exchange (DD-r²SCAN), the middle-range hybrid HISS and plain r²SCAN. Each has its own band edges and its own curves, along the line between the two charges' minima. A small v is a vacancy. HSE06's levels passed their lab check, missing 55 measured ones, mostly in Si, Ge and GaN, by 0.13 eV on average (10% of the gap), while HISS's and r²SCAN's failed it. HSE06's differences within a host missed by 0.14 eV, nearly their own mean size, its only three in oxides were about 0.4 eV too shallow, and no gate oxide or silicon nitride was checked."], "members": [{"member": "(+1/0)", "note": "Its own record has further notes.", "HSE06": 0.55, "DD-r²SCAN": 1.44, "HISS": 1.02, "r²SCAN": 0.03}, {"member": "(0/-1)", "note": "Its own record has further notes.", "HSE06": 1.25, "DD-r²SCAN": 2.16, "HISS": 1.75, "r²SCAN": 0.69}, {"member": "(-1/-2)", "note": "Its own record has further notes.", "HSE06": 1.91, "DD-r²SCAN": 2.83, "HISS": 2.42, "r²SCAN": 1.45}], "agreement": {"margin": 0.03, "all methods": {"on_each_member's_sign": {"disagree": 0}, "on_each_pair's_order": {"agree": 3, "disagree": 0}}, "DD-r²SCAN against HSE06": {"on_each_member's_sign": {"agree": 3, "disagree": 0}, "on_each_pair's_order": {"agree": 3, "disagree": 0}, "mean_difference": 0.907, "mean_absolute_difference_as_percent_of_the_mean_size": 73.3, "mean_absolute_difference_in_changes_between_members_as_percent_of_their_mean_size": 2.2}, "HISS against HSE06": {"on_each_member's_sign": {"agree": 3, "disagree": 0}, "on_each_pair's_order": {"agree": 3, "disagree": 0}, "mean_difference": 0.493, "mean_absolute_difference_as_percent_of_the_mean_size": 39.9, "mean_absolute_difference_in_changes_between_members_as_percent_of_their_mean_size": 2.9}, "r²SCAN against HSE06": {"on_each_member's_sign": {"disagree": 0}, "on_each_pair's_order": {"agree": 3, "disagree": 0}, "mean_difference": -0.513, "mean_absolute_difference_as_percent_of_the_mean_size": 41.5, "mean_absolute_difference_in_changes_between_members_as_percent_of_their_mean_size": 7.4}}}, {"quantity": "the mean of the two charges' relaxation energies, in eV", "methods_and_checks": ["DFT, in supercells of 120 to 224 sites, with the screened hybrid HSE06, r²SCAN with 1/ε∞ of exact exchange (DD-r²SCAN), the middle-range hybrid HISS and plain r²SCAN. Each has its own band edges and its own curves, along the line between the two charges' minima. A small v is a vacancy. These missed their lab check: 20 in HSE06, mostly in GaN, were too large by 0.17 eV on average (53% of their mean), as an offset and not a factor, though changes within a host were good to 28%."], "members": [{"member": "(+1/0)", "note": "Its own record has further notes. r²SCAN's rests on an extended curve.", "HSE06": 0.79, "DD-r²SCAN": 1.02, "HISS": 1.05, "r²SCAN": 0.52}, {"member": "(0/-1)", "note": "Its own record has further notes. r²SCAN's rests on an extended curve.", "HSE06": 0.82, "DD-r²SCAN": 1.05, "HISS": 1.07}, {"member": "(-1/-2)", "note": "Its own record has further notes.", "HSE06": 0.88, "DD-r²SCAN": 1.08, "HISS": 1.1, "r²SCAN": 0.52}]}, {"quantity": "the classical barrier to capturing a hole, in eV, where the level is in the gap and the curves give one under 2.5", "methods_and_checks": ["DFT, in supercells of 120 to 224 sites, with the screened hybrid HSE06, r²SCAN with 1/ε∞ of exact exchange (DD-r²SCAN), the middle-range hybrid HISS and plain r²SCAN. Each has its own band edges and its own curves, along the line between the two charges' minima. A small v is a vacancy. These missed their lab check: half of 16 in HSE06 were 0.12 to 2.3 eV where the measured activation energy is under 0.09, so a high one doesn't show that the real capture is slow."], "members": [{"member": "(+1/0)", "note": "Its own record has further notes. DD-r²SCAN's and r²SCAN's rest on an extended curve.", "HSE06": 0.02, "DD-r²SCAN": 0.06, "HISS": 0.0}, {"member": "(0/-1)", "note": "Its own record has further notes. HSE06's, DD-r²SCAN's, HISS's and r²SCAN's rest on an extended curve.", "HSE06": 0.09, "r²SCAN": 0.02}, {"member": "(-1/-2)", "note": "Its own record has further notes. HSE06's, DD-r²SCAN's, HISS's and r²SCAN's rest on an extended curve."}]}]}